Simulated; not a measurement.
{"formula": "DyCo2Ge2", "space_group": "I4/mmm", "property": "orbital make-up of the electronic states", "method": {"name": "r²SCAN, with Löwdin's projections of the states", "program": "our DFT code", "known_error": "In our tests on 61 crystals, our DFT code and VASP agreed within 0.05 eV on a centre and 1 point on a share nine times in ten, but another choice of orbitals often changes a share by 10 to 60% of itself, and typically moves a centre by 0.1 eV, or by 0.3 for an early metal's d and 0.7 for a metal's p."}, "notes": ["Our DFT code projects the states on free atoms' orbitals, made orthogonal by Löwdin's method, and our own script averages over energy, so counts and shares are approximate.", "A shell's centre is the mean energy of the middle 80% of its filled states, over all its element's atoms, and its marks are the means around their 10% and 90% points. Its count includes its share of the bonds, so a formally empty shell has one too.", "Energies are from the Fermi level, and states are counted down to −12 eV, or −17 for Dy 5d, Ge 4s and Ge 4p. A shell may have gaps between its marks, so its centre is a mean and needn't be a level. Weight in a distant band can pull a mark far out, and the centre too.", "Densities of states are of both spins, and are converged to about 5%, except beside narrow peaks and in dips. Those at the Fermi level are averaged over about 0.1 eV, so beside a steep edge they take in its tail.", "The rest of the states lies in shells that aren't named, such as most elements' outer s, or in no orbital, as between the atoms. Most metals' empty p shells aren't projected on, so their neighbours' counts and shares take in part of that weight.", "The d shell of Dy is wide enough to take in part of the neighbours' states, so its weight in the filled states and at the Fermi level can be too high.", "The remaining notes are on the crystal's structure and ground state.", "Dy is calculated as trivalent, with its 4f electrons held in the core, so their moment and levels are left out. Its PAW file is pslibrary's, regenerated with an added f projector that was set by agreement with VASP.", "r²SCAN can give a metal moments that are too large, or that the real one lacks, and can choose the wrong order."], "caution": "The crystal's structure or ground state is in some doubt; see the notes after the results.", "structure": {"cell": {"a": 3.996, "c": 9.828}, "sites": [["Dy", "2a", 0, 0, 0], ["Co", "4d", 0, 0.5, 0.25], ["Ge", "4e", 0, 0, 0.3698]], "relaxed_in": "r²SCAN", "starting_structure": "a calculated one from the Materials Project"}, "values": {"filled_shells": {"Dy 5d": {"electrons_per_atom": 2.2, "centre_eV": -2.88, "lower_mark_eV": -8.6, "upper_mark_eV": -0.4}, "Co 3d": {"electrons_per_atom": 7.9, "centre_eV": -1.92, "lower_mark_eV": -3.7, "upper_mark_eV": -0.7}, "Ge 4s": {"electrons_per_atom": 1.4, "centre_eV": -9.45, "lower_mark_eV": -11.1, "upper_mark_eV": -5.4}, "Ge 4p": {"electrons_per_atom": 3.1, "centre_eV": -3.62, "lower_mark_eV": -6.3, "upper_mark_eV": -1.5}}, "states_at_the_fermi_level_per_eV_per_atom": 0.49, "mean_states_per_eV_per_atom_in_ranges_from_the_fermi_level": {"−1.5 to 0 eV": 1.13, "−0.3 to 0 eV": 0.55, "0 to 0.3 eV": 0.47, "0 to 1.5 eV": 0.52}, "shares_at_the_fermi_level_percent": {"Co 3d": 56, "Dy 5d": 20, "Ge 4p": 16, "Ge 4s": 2, "the rest": 6}, "states_at_the_fermi_level_per_eV_per_atom_of_its_element": {"Dy 5d": 0.48, "Co 3d": 0.68, "Ge 4s": 0.025, "Ge 4p": 0.19}}, "ground_state": {"method": "r²SCAN", "program": "our DFT code", "energy_above_hull_meV_per_atom": 0, "magnetic_order_without_4f_moments": "antiferromagnetic"}, "notes_on_the_results": {"notes": ["Within 1.5 eV of the Fermi level the density of states, per eV and atom and averaged over about 0.1 eV, is highest (1.82) at −1.30 eV. It stays above half of that from −1.88 to −0.73 eV, which reaches beyond those 1.5 eV. Within 1.5 eV of the Fermi level it is lowest (0.36) at the upper end of that range.", "The remaining notes are on the crystal's structure and ground state.", "In its magnetic order, a distortion strains the crystal by up to 1.1%, which is averaged out in the structure that is given."]}, "run_times": {"this_property": ["Our DFT code, r²SCAN single point with density of states (10 atoms, 294 k-points, 2,352-point k-mesh for the density of states, spin-polarised): 86 s on 16 vCPUs (AMD EPYC)."]}}